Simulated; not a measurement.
{"formula": "NaCdAs", "space_group": "Pnma", "property": "point defect", "of": {"defect": "interstitial Cd"}, "method": {"name": "HSE06 supercell at one k-point, with the atoms held where r²SCAN left them after a search in PBEsol, and corrected for its size", "program": "VASP 6.6.1, with our DFT code for the band gap and the permittivities, and pydefect 0.10.1 for the correction", "known_error": "This sort of defect wasn't checked systematically, but donors' levels deeper than 0.1 eV were 0.3 eV from measured ones on average, and anion vacancies' 0.5 eV; those tests had no host whose gap r²SCAN closes."}, "notes": ["A shallow level's depth isn't the hybrid's own, since the model takes its mass and permittivity from the study in r²SCAN."], "caution": "Some of these results are doubtful; see the notes after them.", "values": {"host_band_gap_eV": 0.23, "stable_charges": [2, 1, 0], "further_charges_may_be_stable": true, "transition_levels": [{"charges": "+2/+1", "above_valence_band_eV": 0.23, "below_conduction_band_eV": 0.0, "kind": "shallow donor"}, {"charges": "+1/0", "above_valence_band_eV": 0.23, "below_conduction_band_eV": 0.0, "kind": "shallow donor"}]}, "structure": {"cell": {"a": 7.549, "b": 4.461, "c": 8.071}, "sites": [["Na", "4c", 0.018, 0.25, 0.1741], ["Cd", "4c", 0.1507, 0.25, 0.5749], ["As", "4c", 0.2782, 0.25, 0.8912]], "relaxed_in": "r²SCAN", "starting_structure": "a measured one from the Crystallography Open Database"}, "ground_state": {"method": "r²SCAN", "program": "our DFT code", "energy_above_hull_meV_per_atom": 0, "magnetic_order": "none"}, "notes_on_the_results": {"notes": ["Charges from +2 to 0 were calculated, in a supercell of 48 atoms whose images lie 11.1 Å apart. There, at one mean-value k-point, away from Γ, VASP relaxed seven defect structures with PBEsol, and then, with r²SCAN, the best at each charge that the defect held. A relaxation stops, often at its first step in the second functional, once it is predicted to gain under 4 meV more in the first or 8 meV in the second, and that gain is counted. One that runs out of steps may have up to 50 meV left. The size correction (after Kumagai and Oba) uses a static permittivity of 22, from our DFT code's perturbation theory with r²SCAN. That functional gives this crystal a direct gap of only 0.09 eV, so the permittivity is a rough one, from a coarse k-mesh that avoids the points of high symmetry.", "VASP then ran HSE06 on two of the defect's structures and on the perfect cell, with the atoms held. Those are the states that were stable in r²SCAN or might become so, and the hybrid hasn't tested any other charge. The valence-band top is the perfect cell's highest level, moved by r²SCAN's step from its k-point to the true top, and the gap of 0.2 eV is HSE06's by our DFT code.", "As the Fermi level rises through the gap, the defect's charge goes from +2 to +1, then 0. (+2/+1) is shallow: no deeper state of its electron was found, and a hydrogen-like model with a calculated band mass of 0.056 free-electron masses binds it by under 0.01 eV. (+1/0) is shallow: no deeper state of its electron was found, and a hydrogen-like model with a calculated band mass of 0.056 free-electron masses binds it by under 0.01 eV. No negative state was found to be stable in the gap.", "Counting from the valence-band top, the study from r²SCAN's energies, in the same gap, has (+2/+1) shallow, under 0.01 eV from the conduction-band bottom by a hydrogen-like model; (+1/0) shallow, under 0.01 eV from the conduction-band bottom by a hydrogen-like model.", "At a charge of +2, it has 4 As at 2.66 to 2.96 Å, 1 Cd at 2.72 Å and 3 Na at 2.74 to 2.87 Å, and one Cd atom has moved 0.7 Å away from it.", "No run was made at a negative charge, since the search stops where PBEsol shows no level of the defect's own for more electrons, so such a state isn't ruled out.", "Only its likeliest places were calculated, so a lower one may have been missed. With so narrow a gap in r²SCAN the bands are far from parabolic, so the band mass is rough, and so is a shallow level's depth. Only the nearest neighbours are listed, so longer bonds may be left out.", "The remaining notes are on the crystal's structure and ground state.", "Learned potentials relaxed some other structures of this formula and put them higher, and DFT didn't calculate them, so one may still be lower.", "In r²SCAN, a gap as narrow as this crystal's is often half the real one, or less."]}, "run_times": {"this_property": ["Our DFT code, r²SCAN single point (12 atoms, 45 k-points): 13 s on 4 vCPUs (AMD EPYC).", "Our DFT code, HSE06 single point (12 atoms, 54 k-points): 41 s on 16 vCPUs (AMD EPYC).", "Our DFT code, HSE06 single point with band energies, 2 runs (12 atoms, 54 k-points, bands at 4 k-points): 80 to 98 s each on 16 vCPUs (AMD EPYC).", "Our DFT code, r²SCAN single point with band energies (12 atoms, 72 k-points, bands at 4 k-points): 19 s on 4 vCPUs (Intel Xeon).", "Our DFT code, r²SCAN DFPT permittivity and Born charges with their ground state (12 atoms, 45 k-points): 3.4 min on 16 vCPUs (AMD EPYC).", "Our DFT code, r²SCAN DFPT Γ-point phonons with their ground state (12 atoms, 45 k-points): 11 min on 16 vCPUs (AMD EPYC).", "pydefect, finite-size charge corrections, 9 runs: 2 to 3 s each on 4 vCPUs, summing to 20 s.", "Its runs, timed or not, include those on the perfect crystal, and the semilocal search for the defect's structures."]}}